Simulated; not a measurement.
{"formula": "TiNi15Si4", "space_group": "P4/mmm", "property": "electric field gradients and quadrupole couplings", "method": {"name": "r²SCAN", "program": "our DFT code", "known_error": "In our tests on 74 crystals, 83 quadrupole couplings of various elements lay typically 10% from the measured ones, and within 25% four times in five, though small ones can be far off."}, "notes": ["The gradients are for atoms at rest. Vzz is the tensor's principal value of largest size. A coupling is the size of eQVzz/h, for the isotope's tabulated quadrupole moment Q (Stone, IAEA, INDC(NDS)-0833, 2021). A site's number counts its element's sites in the structure's order."], "caution": "Some of these results are doubtful; see the notes after them.", "structure": {"cell": {"a": 3.492, "c": 17.375}, "sites": [["Ti", "1a", 0, 0, 0], ["Ni", "1c", 0.5, 0.5, 0], ["Ni", "2e", 0, 0.5, 0.5], ["Ni", "2h", 0.5, 0.5, 0.2038], ["Ni", "2h", 0.5, 0.5, 0.401], ["Ni", "4i", 0, 0.5, 0.105], ["Ni", "4i", 0, 0.5, 0.3021], ["Si", "2g", 0, 0, 0.2033], ["Si", "2g", 0, 0, 0.4013]], "relaxed_in": "r²SCAN", "starting_structure": "a guess, made by putting other elements into another crystal's structure, and relaxing or resizing it with learned potentials"}, "values": {"sites": {"Ti": {"Vzz_1e21_V_per_m2": 1.01, "asymmetry": 0.0, "Vzz_axis": "along c", "isotope": "49Ti", "quadrupole_coupling_size_MHz": 6.02, "highest_NQR_line_MHz": 1.29}, "Ni1": {"Vzz_1e21_V_per_m2": -4.35, "asymmetry": 0.0, "isotope": "61Ni", "quadrupole_coupling_size_MHz": 17.0, "highest_NQR_line_MHz": 8.51}, "Ni2": {"Vzz_1e21_V_per_m2": -5.08, "asymmetry": 0.03, "isotope": "61Ni", "quadrupole_coupling_size_MHz": 19.9, "highest_NQR_line_MHz": 9.94}, "Ni3": {"Vzz_1e21_V_per_m2": -4.97, "asymmetry": 0.0, "isotope": "61Ni", "quadrupole_coupling_size_MHz": 19.5, "highest_NQR_line_MHz": 9.74}, "Ni4": {"Vzz_1e21_V_per_m2": -5.14, "asymmetry": 0.0, "isotope": "61Ni", "quadrupole_coupling_size_MHz": 20.1, "highest_NQR_line_MHz": 10.1}, "Ni5": {"Vzz_1e21_V_per_m2": -4.13, "asymmetry": 0.07, "isotope": "61Ni", "quadrupole_coupling_size_MHz": 16.2, "highest_NQR_line_MHz": 8.1}, "Ni6": {"Vzz_1e21_V_per_m2": -5.21, "asymmetry": 0.02, "isotope": "61Ni", "quadrupole_coupling_size_MHz": 20.4, "highest_NQR_line_MHz": 10.2}, "Si1": {"Vzz_1e21_V_per_m2": -0.02}, "Si2": {"Vzz_1e21_V_per_m2": 0.0}}}, "ground_state": {"method": "r²SCAN", "program": "our DFT code", "energy_above_hull_meV_per_atom": 5, "magnetic_order": "none"}, "notes_on_the_results": {"notes": ["At Si2, Vzz is under 0.005 in size, and is counted as zero.", "The gradient at Ni1, Ni2, Ni3, Ni4, Ni5 and Ni6 is less sure than the known error says. In our repeats of gradients over 0.3 × 10²¹ V/m² that passed our other checks, our DFT code's and VASP's sizes differed by over a quarter at 17 of 48 sites of Ni and 12 of 44 of Ir, against 4% of all others.", "At Ni1, Ni2, Ni3, Ni4, Ni5, Ni6 and Si1, a coarser mesh of k-points may change the gradient by up to a quarter, or by 0.04 × 10²¹ V/m² where it is small.", "At Si1 the asymmetry comes out as 0.00. Only Vzz is given as a value, and it shows only that the gradient is near zero, since in a metal so small a one may be mostly the k-mesh's noise."]}, "run_times": {"this_property": ["Our DFT code, r²SCAN single point with electric field gradients (20 atoms, 900 k-points): 55 s on 16 vCPUs (Intel Xeon).", "Our DFT code, r²SCAN single point with electric field gradients (20 atoms, 392 k-points): 91 s on 4 vCPUs (Intel Xeon).", "Together these used 21 vCPU-minutes."]}}